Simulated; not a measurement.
{"formula": "NiSnGe", "space_group": "F-43m", "property": "plasma frequency and Fermi velocity", "method": {"name": "r²SCAN", "program": "The DFT code and BoltzTraP2 26.3.1", "known_error": "In our tests on 28 metals, its plasma frequencies missed the measured ones by 13% in the median and were mostly too high, most of all in the magnets Fe and FeSn, at 1.7 and 2.6 times the measured."}, "notes": ["BoltzTraP2 interpolated the bands from 145 irreducible k-points. The sums over the Fermi surface are at 300 K, without spin–orbit coupling. The plasma frequency is Drude's, unscreened. All electrons are taken to have one mean free path λ, which isn't calculated. Correlations that make electrons heavier are left out.", "The remaining notes are on the crystal's structure and ground state.", "r²SCAN puts grey tin, the reference for Sn, about 0.1 eV per atom too far below white tin, the metal (against the real difference in Mehl et al., arXiv:2010.07168). So a metal's formation energy can be about 0.1 eV too high for each Sn atom, as our fit to measured intermetallics also finds, with a wide scatter. That changes its energy above the hull only where elemental Sn is a competing phase."], "values": {"plasma_frequency_eV": 6.25, "rms_fermi_velocity_1e5_m_per_s": 8.61, "resistivity_times_mean_free_path_1e-16_ohm_m2": 11.4}, "structure": {"cell": {"a": 5.967}, "sites": [["Ni", "4a", 0, 0, 0], ["Sn", "4c", 0.25, 0.25, 0.25], ["Ge", "4d", 0.75, 0.75, 0.75]], "relaxed_in": "r²SCAN", "starting_structure": "a calculated one from the Open Quantum Materials Database"}, "ground_state": {"method": "r²SCAN", "program": "dft", "energy_above_hull_meV_per_atom": 90, "magnetic_order": "none"}, "notes_on_the_results": {"notes": ["On their own k-mesh, these sums have 0.36 states per eV and atom at the Fermi level."]}, "run_times": {"this_property": ["r²SCAN single point with band energies, 3 runs (3 atoms, 1,024 k-points): from 7 s (bands at 56 k-points) to 11 s (bands at 320 k-points) on 4 vCPUs (AMD EPYC), summing to 27 s.", "BoltzTraP2, band interpolation and Boltzmann transport, 2 runs (3 atoms, 3 bands): 7 s (145 irreducible k-points) and 8 s (56 irreducible k-points) on 4 vCPUs (Intel Xeon).", "Together these used 2.8 vCPU-minutes."]}}